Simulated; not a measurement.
{"formula": "NbRh3", "space_group": "P6_3/mmc", "property": "optical response and colour of a metal", "method": {"name": "r²SCAN", "program": "dft", "known_error": "In our tests on 21 metals, its reflectance near 633 nm missed the measured one by 4 percentage points in the median, but by 19 to 28 in copper, TiN and AuAl₂, and in an earlier test by 38 in VN."}, "notes": ["The spectrum is that of independent particles, without local fields or spin–orbit coupling. The free electrons' damping isn't calculated, but taken as 0.1 eV. The transitions between bands are smeared by 0.1 eV, and their lifetimes, which would smooth peaks and dips, are left out.", "A reflectance is a flat surface's at normal incidence, and the colour is that of its mirror reflection in daylight. They and ε are means over polarisations. The film is free-standing and has that mean ε, and the sunlight is AM1.5G. The sphere is far smaller than the wavelength, and a value for a range is a mean over photon energy.", "The lowest plasmon is taken as the first energy at which ε₁ rises through zero with an ε₂ under 2, or under 5 if that zero is sharp. The strongest peak of energy loss can lie far higher. Over 8 eV ε₁ often grazes zero, so the plasmon can be many eV wide, and another zero could have counted. Its energy hasn't been tested against measurement."], "structure": {"cell": {"a": 5.502, "c": 4.409}, "sites": [["Nb", "2c", "1/3", "2/3", 0.25], ["Rh", "6h", 0.8357, 0.6714, 0.25]], "relaxed_in": "r²SCAN", "starting_structure": "a calculated one from the Materials Project"}, "values": {"unscreened_plasma_energy_of_free_electrons_eV": 5.39, "least_unscreened_plasma_energy_over_polarisations_eV": 5.27, "polarisation_of_plasmon_and_onset": "none, as they are those of the mean ε", "lowest_plasmon_eV": 10.23, "interband_onset_eV": null, "reflectance_percent": {"450 nm": 69, "550 nm": 62, "633 nm": 57, "650 nm": 57}, "permittivity_at_633_nm": {"ε1": 23, "ε2": 33}, "interband_ε2": {"0.5 eV": 52, "0.75 eV": 34, "1 eV": 33, "1.25 eV": 26, "1.5 eV": 28, "2 eV": 34, "3 eV": 38, "5 eV": 10}, "colour_CIELAB": {"L*": 83, "a*": -1, "b*": -5, "C*": 5}, "sunlight_absorbed_by_an_opaque_piece_percent": 38, "daylight_through_a_10_nm_film_percent": 8, "width_of_hyperbolic_range_eV": 0.0, "absorption_of_a_small_sphere_in_water_um2_per_um3": {"400 to 700 nm": 5.3, "700 to 1350 nm": 3.7}, "mean_interband_ε2_from_800_to_2500_nm": 33}, "ground_state": {"method": "r²SCAN", "program": "dft", "energy_above_hull_meV_per_atom": 15, "magnetic_order": "none"}, "notes_on_the_results": {"notes": ["The free electrons' plasma energy is 5.39 eV (5.3 across c and 5.6 along c). The mean ε₁ first rises through zero at 1.05 eV, but with an ε₂ of 34 that is too damped to count as a plasmon. The lowest zero that is sharp, or has little loss, is the plasmon at 10.23 eV.", "Up to 8 eV, the mean ε₂ of the transitions between bands has a local peak of 53 at 2.7 eV. It is already over 1 at 0.3 eV, the lowest energy that is looked at, so no onset is given. A clear window, in which it stays under 1 just above the plasmon, is looked for only where the plasmon lies under 5 eV.", "At 633 nm, depending on the polarisation, it reflects 59% across c and 54% along c, a contrast of 5 points.", "The absorption of a small sphere of it in water has no strong, clear peak between 0.5 and 5 eV, but rises to 39 μm² per μm³ by 5 eV. The sphere's plasmon needs ε₁ near −3.5 and a small ε₂.", "From 0.88 eV to 1.08 eV, ε₁ is negative for one polarisation and positive for another, and that is the widest of several such stretches. But to count as hyperbolic it has to be larger in size than ε₂ in both, and no such range is 0.05 eV wide. Within that stretch it comes nearest at 0.96 eV, where ε is −7.3 + 34i across c and 5.8 + 42i along c.", "The remaining notes are on the crystal's structure and ground state.", "The crystal lies 15 meV per atom above another structure of this formula, one from the Materials Project in space group P6_3/mmc too but with its atoms arranged differently."]}, "run_times": {"this_property": ["r²SCAN single point with independent-particle optics (8 atoms, 640 k-points, 142 bands, k·p interpolation between the k-points): 2.5 min on 4 vCPUs (Intel Xeon)."]}}